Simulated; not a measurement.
{"formula": "AgBiW2O8", "space_group": "I-4", "property": "phonon spectrum", "method": {"name": "harmonic phonons by finite displacements in r²SCAN", "program": "The DFT code for the forces and phonopy 4.13 for the dynamical matrices, with our own scripts for the force constants, their interpolation and the sums", "known_error": "In our tests of r²SCAN on insulators without moments, the highest optical frequency at Γ, without any longitudinal shift, was typically 1.3% from the measured one (91 crystals) and the entropy at 298 K 1.2% (62), with nine in ten within about 6 and 4%, but one soft polar mode was 30% too low. Those tests had phonopy's usual interpolation, and not this one, which hasn't been tested against measurement. It's least sure for the softest sound waves, which it can make too stiff or too soft, and so for the displacements, above all in layers, chains or molecules."}, "notes": ["The force constants are from frozen waves at 4 distinct wavevectors, on a superlattice that is at least 10 Å across.", "The LO–TO splitting is from Born charges and ε∞ found by perturbation theory with r²SCAN.", "The sums over the modes are given whether or not the crystal survives to each temperature, and leave out anharmonicity and thermal expansion.", "An instability between the calculated wavevectors could be missed, as could a weak one to a uniform strain.", "The Debye temperature is that of a Debye spectrum with the same mean frequency, and can lie far from the usual one, which rests on the sound waves.", "Wavevectors q are in the reciprocal axes of the conventional cell.", "The vibrations are calculated without spin–orbit coupling, which can shift them with such heavy atoms.", "The remaining notes are on the crystal's structure and ground state.", "r²SCAN puts Cu's and Ag's filled d levels too high, so such a compound's gap is typically 0.8 to 1.5 eV too narrow, and can close.", "With spin–orbit coupling a gap in r²SCAN is usually too narrow, so it needn't be nearer the real one than the gap without."], "structure": {"cell": {"a": 5.311, "c": 11.467}, "sites": [["Ag", "2a", 0, 0, 0], ["Bi", "2c", 0, 0.5, 0.25], ["W", "2b", 0, 0, 0.5], ["W", "2d", 0, 0.5, 0.75], ["O", "8g", 0.1457, 0.237, 0.4116], ["O", "8g", 0.1592, 0.7371, 0.8331]], "relaxed_in": "r²SCAN", "starting_structure": "a calculated one from the Open Quantum Materials Database"}, "values": {"has_imaginary_modes": false, "highest_frequency_cm-1": 912, "optical_frequencies_at_gamma_cm-1": [54, 59, 59, 71, 89, 89, 110, 114, 114, 126, 126, 198, 214, 232, 232, 246, 281, 281, 314, 325, 376, 384, 384, 405, 423, 732, 732, 742, 766, 766, 784, 902, 906], "frequencies_at_zone_boundary_cm-1": {"q = (0, 0, 1)": [34, 34, 58, 58, 66, 85, 85, 85, 100, 101, 104, 104, 146, 146, 186, 186, 192, 196, 297, 297, 323, 326, 352, 358, 386, 386, 405, 411, 747, 747, 753, 753, 801, 850, 902, 905], "q = (1/2, 0, 1/2)": [41, 53, 56, 60, 77, 78, 85, 93, 103, 107, 112, 115, 145, 176, 179, 195, 215, 250, 262, 301, 307, 322, 344, 367, 381, 386, 395, 399, 739, 740, 746, 770, 787, 869, 899, 906], "q = (1/2, 1/2, 0)": [50, 55, 63, 69, 71, 74, 79, 80, 101, 112, 115, 116, 161, 164, 176, 206, 209, 230, 273, 292, 318, 331, 361, 366, 369, 380, 383, 401, 743, 748, 761, 761, 787, 843, 900, 903]}, "dispersion_cm-1": {"(ζ, 0, 0)": {"ζ = 0": [0, 0, 0, 54, 59, 71, 75, 89, 106, 110, 114, 116, 126, 158, 198, 214, 232, 246, 247, 281, 311, 314, 325, 376, 384, 384, 405, 423, 732, 742, 752, 766, 784, 874, 902, 906], "ζ = 1/2*": [43, 50, 57, 64, 72, 83, 89, 93, 102, 103, 110, 120, 152, 166, 179, 201, 211, 231, 291, 292, 303, 330, 343, 364, 378, 384, 396, 399, 736, 741, 754, 768, 786, 867, 897, 908], "ζ = 1": [34, 34, 58, 58, 66, 85, 85, 85, 100, 101, 104, 104, 146, 146, 186, 186, 192, 196, 297, 297, 323, 326, 352, 358, 386, 386, 405, 411, 747, 747, 753, 753, 801, 850, 902, 905]}, "(ζ, ζ, 0)": {"ζ = 0": [0, 0, 0, 54, 59, 71, 75, 89, 106, 110, 114, 116, 126, 158, 198, 214, 232, 246, 247, 281, 311, 314, 325, 376, 384, 384, 405, 423, 732, 742, 752, 766, 784, 874, 902, 906], "ζ = 1/4*": [36, 40, 56, 63, 77, 83, 85, 91, 101, 108, 113, 117, 140, 176, 182, 205, 227, 245, 264, 284, 293, 320, 355, 365, 371, 384, 392, 416, 739, 745, 756, 765, 777, 865, 901, 907], "ζ = 1/2": [50, 55, 63, 69, 71, 74, 79, 80, 101, 112, 115, 116, 161, 164, 176, 206, 209, 230, 273, 292, 318, 331, 361, 366, 369, 380, 383, 401, 743, 748, 761, 761, 787, 843, 900, 903]}, "(0, 0, ζ)": {"ζ = 0": [0, 0, 0, 59, 59, 68, 89, 89, 109, 114, 114, 114, 126, 126, 198, 232, 232, 246, 266, 281, 281, 315, 325, 381, 384, 384, 415, 423, 732, 732, 766, 766, 780, 862, 902, 906], "ζ = 1/2*": [23, 23, 51, 59, 59, 73, 87, 87, 106, 107, 109, 109, 134, 134, 190, 210, 210, 221, 290, 290, 290, 328, 338, 370, 385, 385, 410, 419, 737, 737, 762, 762, 789, 856, 902, 905], "ζ = 1": [34, 34, 58, 58, 66, 85, 85, 85, 100, 101, 104, 104, 146, 146, 186, 186, 192, 196, 297, 297, 323, 326, 352, 358, 386, 386, 405, 411, 747, 747, 753, 753, 801, 850, 902, 905]}}, "density_of_states": {"bin_width_cm-1": 50, "percent_of_modes": [4, 20, 12, 8, 7, 6, 8, 12, 2, 0, 0, 0, 0, 0, 6, 8, 0, 4, 4]}, "mean_frequency_cm-1": 334, "mean_frequency_by_element_cm-1": {"Ag": 89, "Bi": 81, "W": 185, "O": 434}, "debye_temperature_of_the_mean_frequency_K": 642, "widest_gap_cm-1": 309, "branch_groups": [{"branches": 28, "range_cm-1": [0, 423], "kinetic_energy_percent": {"O": 60, "W": 19, "Ag": 11, "Bi": 11}}, {"branches": 5, "range_cm-1": [732, 802], "kinetic_energy_percent": {"O": 87, "W": 12}}, {"branches": 1, "range_cm-1": [841, 874], "kinetic_energy_percent": {"O": 89, "W": 11}}, {"branches": 2, "range_cm-1": [890, 912], "kinetic_energy_percent": {"O": 100}}], "zero_point_energy_meV_per_atom": 62.2, "vibrational_free_energy_meV_per_atom": {"50 K": 62, "100 K": 58, "200 K": 43, "298 K": 20, "600 K": -87, "1000 K": -285}, "vibrational_entropy_J_per_K_mol_atoms": {"50 K": 3.7, "100 K": 9.5, "200 K": 19.0, "298 K": 26.1, "600 K": 41.1, "1000 K": 53.2}, "isochoric_heat_capacity_J_per_K_mol_atoms": {"50 K": 6.0, "100 K": 11.0, "200 K": 16.4, "298 K": 19.4, "600 K": 23.0, "1000 K": 24.2}, "isochoric_specific_heat_at_298_K_J_per_g_K": 0.286, "mean_on_site_force_constant_N_per_m": {"Ag": 55, "Bi": 116, "W": 944, "O": 243}, "rms_displacement_along_one_axis_at_298_K_Å": {"Ag": 0.111, "Bi": 0.096, "W": 0.088, "O": 0.113}, "rms_displacement_along_one_axis_at_0_K_Å": {"Ag": 0.044, "Bi": 0.035, "W": 0.033, "O": 0.063}, "rms_displacement_by_axis_at_298_K_Å": {"Ag": {"c": 0.102, "perpendicular to c": 0.115}, "Bi": {"c": 0.1, "perpendicular to c": 0.094}, "W": {"c": 0.1, "perpendicular to c": 0.082}, "O": {"c": 0.112, "perpendicular to c": 0.113}}}, "ground_state": {"method": "r²SCAN", "program": "dft", "energy_above_hull_meV_per_atom": 11, "magnetic_order": "none"}, "notes_on_the_results": {"notes": ["For the interpolation, each force constant, apart from the dipoles' part, which is summed by Ewald's method, is shared among its pair's periodic images, with weights that fall as the seventh power of their distance, and the shares are then adjusted to meet Born and Huang's conditions of rotational invariance and zero stress. That leaves the modes at the superlattice's own wavevectors as they were calculated.", "The optical frequencies at Γ are without the shift of the longitudinal modes, which takes none above the highest.", "The zone's boundary is listed only where a wave doubles the cell. The softest mode there has 44% of its kinetic energy on Bi, 40% on W and 14% on O, and moves the atoms mostly perpendicular to c. Bi moves furthest.", "The dispersion's lines are in the reciprocal axes of the conventional cell, and run from Γ up to the wave that doubles the primitive cell. A point with * is interpolated, which is least sure for the lowest branches, and can make a real mode imaginary, or an imaginary one real. At ζ = 0 the longitudinal modes have their shift for that direction.", "The remaining notes are on the crystal's structure and ground state.", "The crystal lies 11 meV per atom above another structure of this formula, one from the Materials Project in space group C2/m."]}, "run_times": {"this_property": ["r²SCAN single point, 21 runs (12 atoms, 128 k-points): 14 to 26 s each on 4 vCPUs (AMD EPYC), summing to 8.0 min.", "r²SCAN single point, 64 runs (24 atoms, 64 k-points): 12 to 24 s each on 16 vCPUs, summing to 17 min.", "r²SCAN DFPT permittivity and Born charges with their ground state (12 atoms, 5×5×5 k-mesh, further k-points of its own for the field's response): 11 s on 16 vCPUs (Intel Xeon).", "phonopy, phonon spectrum and thermal properties from given force constants (12 atoms): 5 s on 4 vCPUs (AMD EPYC).", "phonopy, phonon spectrum and thermal properties from given force constants (12 atoms): 29 s on 1 vCPU (Intel Xeon).", "phonopy, phonon density of states from given force constants (12 atoms): 12 s on 1 vCPU (Intel Xeon).", "phonopy, phonon dispersion from given force constants (12 atoms): 1 s on 1 vCPU (Intel Xeon).", "Together these used 5.2 vCPU-hours."]}}